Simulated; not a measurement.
{"formula": "GeN2", "space_group": "Pa-3", "property": "Seebeck coefficient against doping and temperature", "of": {"carriers": "holes"}, "method": {"name": "Boltzmann equation at a constant relaxation time, on r²SCAN's bands with spin–orbit coupling", "program": "The DFT code and BoltzTraP2 26.3.1"}, "notes": ["BoltzTraP2 interpolated the bands from 282 k-points that symmetry leaves distinct, and misses further points near the edges by about 2 meV.", "Each mass is that of one parabolic band with as many holes and the same conductivity or Seebeck coefficient.", "While one sign of carrier conducts, the coefficient depends on how the relaxation time changes with energy, and not on its length. The second set of values has scattering in proportion to the density of states, which in doped crystals missed measurements by more, nearly always falling short, and sometimes had the wrong sign.", "The highest power factor is sought among the dopings of 10¹⁷ to 10²¹ per cm³ that give the coefficient the carriers' own sign, and leave the Fermi level within 0.5 eV of the gap.", "Doping only moves the Fermi level in the static crystal's bands, which is crude at 10²¹ per cm³. Phonon drag and polarons are left out, and whether the crystal can be so doped or so heated isn't calculated.", "The remaining notes are on the crystal's structure and ground state.", "The gap in r²SCAN is typically 20 to 30% too narrow, by our tests."], "caution": "Some of these results are doubtful; see the notes after them.", "structure": {"cell": {"a": 4.678}, "sites": [["Ge", "4a", 0, 0, 0], ["N", "8c", 0.4103, 0.4103, 0.4103]], "relaxed_in": "r²SCAN", "starting_structure": "a calculated one from the Open Quantum Materials Database"}, "values": {"net_doping_per_cm3": [1e+18, 1e+19, 1e+20, 1e+21], "seebeck_coefficient_microvolt_per_K": {"300 K": [589, 391, 199, 55], "600 K": [670, 471, 276, 103], "900 K": [718, 520, 323, 140]}, "seebeck_coefficient_with_scattering_by_density_of_states_microvolt_per_K": {"300 K": [551, 354, 168, 39], "600 K": [634, 436, 241, 76], "900 K": [680, 482, 286, 107]}, "conductivity_over_relaxation_time_1e18_per_ohm_m_s": {"300 K": [0.051, 0.51, 5.1, 48], "600 K": [0.05, 0.5, 4.9, 47], "900 K": [0.048, 0.48, 4.8, 47]}, "fermi_level_below_the_valence_band_top_eV": {"300 K": [-0.11, -0.05, 0.02, 0.17], "600 K": [-0.28, -0.16, -0.03, 0.16], "900 K": [-0.46, -0.28, -0.1, 0.14]}, "conductivity_mass_in_electron_masses": {"300 K": [0.55, 0.55, 0.56, 0.59], "600 K": [0.57, 0.57, 0.57, 0.59], "900 K": [0.58, 0.58, 0.59, 0.61]}, "seebeck_mass_in_electron_masses": {"300 K": [2.1, 2.1, 2.0, 1.9], "600 K": [2.0, 2.0, 1.9, 1.9], "900 K": [1.9, 1.9, 1.9, 1.8]}, "highest_power_factor_over_relaxation_time_1e10_W_per_m_K2_s": {"300 K": 21, "600 K": 53, "900 K": 91}, "doping_at_that_power_factor_per_cm3": {"300 K": 2e+20, "600 K": 5e+20, "900 K": 9e+20}, "seebeck_coefficient_at_that_power_factor_microvolt_per_K": {"300 K": 148, "600 K": 146, "900 K": 148}, "gap_of_these_bands_eV": 2.97}, "ground_state": {"method": "r²SCAN", "program": "dft", "energy_above_hull_meV_per_atom": 325, "magnetic_order": "none"}, "notes_on_the_results": {"notes": ["The bands have a gap of 2.97 eV, against a gap of 2.97 eV without spin–orbit coupling.", "Within 0.3 eV of their top, the valence bands have maxima at Γ (one valley, shared by 2 bands)."], "on_the_method": {"known_error": "In our only tests with gaps over 1 eV in r²SCAN, on three oxides and TiCoSb, whose gaps reach 2.2 eV, it fell short of all 14 measured coefficients, typically by a third."}}, "run_times": {"this_property": ["r²SCAN+SOC single point with band energies, 3 runs (12 atoms, 5×5×5 k-mesh): from 8 s (bands at 35 k-points) to 15 s (bands at 142 k-points) on 16 vCPUs, summing to 34 s.", "r²SCAN+SOC single point with band energies (12 atoms, 5×5×5 k-mesh, bands at 6 k-points): 13 s on 4 vCPUs (AMD EPYC).", "BoltzTraP2, band interpolation and Boltzmann transport (12 atoms, 9 bands, 282 irreducible k-points): 19 s on 4 vCPUs (AMD EPYC).", "BoltzTraP2, band interpolation and search for valleys (12 atoms, 9 bands, 282 irreducible k-points): 13 s on 4 vCPUs (AMD EPYC).", "Together these used 12 vCPU-minutes."]}}